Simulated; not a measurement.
{"formula": "Na3CrV2Te6", "space_group": "C2/m", "property": "band gap", "method": {"name": "HSE06, without phonons or spin–orbit coupling", "program": "dft", "known_error": "In our tests HSE06 and r²SCAN disagreed on which magnets are half-metals, as on Co₂MnSi and Co₂FeSi, and we have no test of one spin's gap against measurement."}, "notes": ["HSE06 exaggerates a metal's splitting of the spins, and can make a half-metal of one that really has no such gap, or no moments.", "The calculation keeps the crystal's symmetry, so it could miss a gap that needs orbitals or charges to order, or atoms to pair.", "The remaining notes are on the crystal's structure and ground state.", "r²SCAN+rVV10 can give a metal moments that are too large, or that the real one lacks, and can choose the wrong order."], "caution": "The crystal's structure or ground state is in some doubt; see the notes after the results.", "values": {"band_gap_eV": 0.0, "gap_of_one_spin_eV": 1.39}, "structure": {"cell": {"a": 7, "b": 11.959, "c": 7.752, "beta": 107.34}, "sites": [["Na", "2a", 0, 0, 0], ["Na", "4g", 0, 0.3251, 0], ["Cr", "2d", 0, 0.5, 0.5], ["V", "4h", 0, 0.1524, 0.5], ["Te", "4i", 0.2484, 0, 0.7178], ["Te", "8j", 0.2284, 0.3325, 0.7021]], "relaxed_in": "r²SCAN+rVV10", "starting_structure": "a calculated one from the Alexandria database"}, "ground_state": {"method": "r²SCAN+rVV10", "program": "dft", "energy_above_hull_meV_per_atom": 8, "band_gap_eV": 0.0, "band_gap_with_spin_orbit_eV": 0.0, "magnetic_order": "ferromagnetic", "kind_of_order_is_decided_in_this_method": false}, "notes_on_the_results": {"notes": ["The bands touch, cross or nearly do, so any gap is under 0.05 eV.", "The band edges aren't followed once the gap has closed, so how far the bands overlap or have crossed is unknown.", "It is a half-metal in HSE06: the minority spin has a gap of 1.39 eV, with the Fermi level about 0.2 eV above the gap's lower edge.", "In r²SCAN+rVV10 it isn't a half-metal.", "The remaining notes are on the crystal's structure and ground state.", "The magnetic order is undecided, since the lowest states are too close to rank with confidence."]}, "run_times": {"this_property": ["HSE06 single point with band energies, 2 runs (12 atoms, 48 k-points, bands at 7 k-points, spin-polarised): 76 s to 3.3 min each on 16 vCPUs.", "PBEsol+U single point, 6 runs (12 atoms, 12 k-points, spin-polarised): 8 to 12 s each on 4 vCPUs (AMD EPYC), summing to 58 s.", "PBEsol+U search for the lowest filling of the orbitals (12 atoms, 12 k-points, spin-polarised, light settings): 2.6 min on 4 vCPUs (Intel Xeon).", "Together these used 87 vCPU-minutes."]}}